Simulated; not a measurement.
{"formula": "Hf6Fe5Rh", "space_group": "Immm", "property": "relaxed structure and formation energy", "method": {"name": "r²SCAN", "program": "our DFT code", "known_error": "On magnetic metals in our tests, it missed measured formation enthalpies by 0.08 eV per atom and volumes by 2% on average. Its competing phases and elements may have used any of our builds. Put on one zero, their energies agreed within 0.13 meV per atom in nine of ten, but about one magnetic run in fifty ended in another state."}, "notes": ["A learned potential took the relaxation's first steps, and DFT finished it. No distortion of lower symmetry was looked for, except any that an order of spins or orbitals brings, so the crystal may be unstable against one.", "The values with spin–orbit coupling rest on a further run, with no atom moved and the spins started along c. All the others leave it out. In our tests on six compounds, our DFT code and VASP differed by 0.01 eV per atom on average in the coupling's effect on the formation energy.", "The hull is built from a list of measured and predicted phases of these elements, in the same method. Most of those were relaxed by a learned potential and then loosely by DFT, which in a few left the potential's cell as it was.", "In our tests the cohesive energies of 22 transition metals missed by 0.4 eV per atom on average, and a compound carries its elements' errors in proportion.", "The states at the Fermi level are averaged over about 0.1 eV.", "A label such as Hf1 counts that element's sites, in the structure's order.", "The formation energy is relative to hcp Hf, ferromagnetic bcc Fe and fcc Rh.", "Our list of phases has no other structure of this formula, so none was compared.", "r²SCAN puts the magnetic metals Cr, Fe and Co too low in energy beside many of their compounds, so one that has been made can seem unstable, most of all where that element is among its competing phases. In our tests, the formation energies of CoSb, Co₂P, Zr₂Co, HfCo₂, FeGe, FeSi and Cr₃Si lay about 0.1 to 0.2 eV per atom above measured ones, but those of Pt's alloys with Cr or Fe (CrPt₃, FePt, FePt₃ and Fe₃Pt) lay about as far below.", "r²SCAN can give a metal moments that are too large, or that the real one lacks, and can choose the wrong order."], "values": {"formation_energy_eV_per_atom": -0.274, "energy_above_hull_meV_per_atom": 46, "cohesive_energy_eV_per_atom": 5.85, "band_gap_eV": 0.0, "states_at_fermi_level_per_eV_per_atom": 0.41, "unenhanced_sommerfeld_coefficient_mJ_per_K2_per_mol_of_atoms": 0.97, "density_g_per_cm3": 12.72, "volume_Å3_per_atom": 15.81, "magnetic_order": "antiferromagnetic", "kind_of_order_is_decided_in_this_method": true, "net_moment_μB_per_formula_unit": 0.0, "formation_energy_with_spin_orbit_eV_per_atom": -0.285, "band_gap_with_spin_orbit_eV": 0.0, "states_at_fermi_level_with_spin_orbit_per_eV_per_atom": 0.41, "dimensions_of_bonding": 3, "is_polar": false, "nearest_neighbours_Å": {"Hf–Fe": 2.7, "Hf–Rh": 2.76}, "neighbours": {"Hf1": "6 Fe (2 at 2.71, 2 at 2.72 and 2 at 2.76 Å), 2 Rh at 2.76 Å and 6 Hf (1 at 3.06, 4 at 3.20 and 1 at 3.23 Å)", "Hf2": "7 Fe (1 at 2.70, 3 at 2.73 and 3 at 2.75 Å), 1 Rh at 2.78 Å and 6 Hf at 3.10 to 3.20 Å", "Fe1": "8 Hf (4 at 2.72 and 4 at 2.75 Å), 2 Rh at 3.14 Å and 4 Fe at 3.17 Å", "Fe2": "8 Hf (2 at 2.71 and 6 at 2.73 Å) and 6 Fe (2 at 3.14, 2 at 3.17 and 2 at 3.18 Å)", "Fe3": "8 Hf (2 at 2.70, 4 at 2.75 and 2 at 2.76 Å), 4 Fe (2 at 3.14 and 2 at 3.18 Å) and 2 Rh at 3.17 Å", "Rh": "8 Hf (4 at 2.76 and 4 at 2.78 Å) and 6 Fe (2 at 3.14 and 4 at 3.17 Å)"}, "lowest_mixture_of_other_formulas": [{"formula": "HfFe2", "space_group": "Fd-3m", "share_of_atoms": 0.625, "formation_energy_eV_per_atom": -0.256, "structure_is_from": "the Materials Project"}, {"formula": "Hf2Rh", "space_group": "Fd-3m", "share_of_atoms": 0.25, "formation_energy_eV_per_atom": -0.639, "structure_is_from": "the Materials Project"}, {"formula": "Hf", "share_of_atoms": 0.125}], "energy_above_that_mixture_meV_per_atom": 46}, "structure": {"cell": {"a": 4.486, "b": 6.289, "c": 13.45}, "sites": [["Hf", "4g", 0, 0.2434, 0], ["Hf", "8l", 0, 0.2534, 0.3308], ["Fe", "2b", 0, 0.5, 0.5], ["Fe", "4i", 0, 0, 0.1663], ["Fe", "4j", 0.5, 0, 0.3339], ["Rh", "2c", 0.5, 0.5, 0]], "relaxed_in": "r²SCAN", "before_relaxation": {"source": "a calculated one from the Alexandria database", "space_group": "Immm", "cell": {"a": 4.465, "b": 6.35, "c": 13.378}, "sites": [["Hf", "4g", 0, 0.243, 0], ["Hf", "8l", 0, 0.2535, 0.3305], ["Fe", "2b", 0, 0.5, 0.5], ["Fe", "4i", 0, 0, 0.1661], ["Fe", "4j", 0.5, 0, 0.3331], ["Rh", "2c", 0.5, 0.5, 0]]}}, "run_times": {"relaxation_and_ground_state": ["The learned potential PET-OMat, first guess at the structure, which DFT may not use (12 atoms): 15 s on 4 vCPUs (AMD EPYC).", "Our DFT code, r²SCAN single point, 6 runs (12 atoms): from 28 s (243 k-points, light settings) to 1.9 min (192 k-points, spin-polarised, light settings) on 4 vCPUs, summing to 6.3 min.", "Our DFT code, r²SCAN single point, 33 runs (spin-polarised): from 13 s (12 atoms, 243 k-points, light settings) to 3.5 min (24 atoms, 200 k-points, light settings) on 16 vCPUs, summing to 37 min.", "Our DFT code, r²SCAN relaxation, 5 runs (spin-polarised): from 26 s (12 atoms, 192 k-points, 5 steps) to 96 s (24 atoms, 120 k-points, 5 steps) on 16 vCPUs (AMD EPYC), summing to 4.4 min.", "Our DFT code, r²SCAN single point (24 atoms, 150 k-points, spin-polarised, light settings): 3.1 min on 16 vCPUs (AMD EPYC).", "Our DFT code, r²SCAN single point (12 atoms, 192 k-points, spin-polarised, light settings): 1.7 min on 4 vCPUs (AMD EPYC).", "Our DFT code, r²SCAN single point with band energies (24 atoms, 240 k-points, bands at 133 k-points, spin-polarised): 2.6 min on 16 vCPUs (AMD EPYC).", "Our DFT code, r²SCAN single point with density of states (24 atoms, 64 k-points, 512-point k-mesh for the density of states, spin-polarised): 50 s on 16 vCPUs (AMD EPYC).", "Our DFT code, r²SCAN+SOC single point with density of states (24 atoms, 64 k-points, 512-point k-mesh for the density of states): 4.7 min on 16 vCPUs (AMD EPYC).", "Together these used 15 vCPU-hours."]}}